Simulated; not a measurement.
{"formula": "CdAl2S4", "space_group": "I-4", "property": "spin–orbit splittings at the band edges", "method": {"name": "r²SCAN with spin–orbit coupling", "program": "dft", "known_error": "In our tests on 11 semiconductors with no atom heavier than tellurium, r²SCAN's split-off energies were typically 5% under the measured ones (in Carrier and Wei, arXiv:cond-mat/0403409), while its gaps are usually too narrow, and its spin splittings have had only one test against measurement (Sakano et al., arXiv:1205.3005)."}, "notes": ["The bands, and so the gap, were made self-consistent with spin–orbit coupling, with no atom moved.", "Coordinates of k are in the reciprocal axes of the conventional cell.", "The remaining notes are on the crystal's structure and ground state.", "The gap in r²SCAN is typically 20 to 30% too narrow, by our tests."], "values": {"r²SCAN_gap_without_the_coupling_eV": 3.36, "r²SCAN_gap_with_the_coupling_eV": 3.36, "valence_top_at": "near k = (0.12, 0.54, 0)", "conduction_bottom_at": "Γ", "valence_spin_splitting_meV": 4, "conduction_spin_splitting_meV": 0, "conduction_spin_splitting_coefficient_α_eV_Å": "under 0.05"}, "measured": ["Measured: band gap 4.2 eV (tetragonal, approximate).", "Measured: band gap 3.82 eV (single crystal, 295 K, transmittance and reflectance)."], "structure": {"cell": {"a": 5.597, "c": 10.163}, "sites": [["Cd", "2a", 0, 0, 0], ["Al", "2b", 0, 0, 0.5], ["Al", "2c", 0, 0.5, 0.25], ["S", "8g", 0.2361, 0.2202, 0.6339]], "relaxed_in": "r²SCAN", "starting_structure": "a measured one from the Crystallography Open Database"}, "ground_state": {"method": "r²SCAN", "program": "dft", "energy_above_hull_meV_per_atom": 0, "magnetic_order": "none"}, "notes_on_the_results": {"notes": ["Without the coupling, neither edge is a threefold level that lies clear of the other bands, so no split-off energy is given.", "Spins at the valence edge: the band's two branches lie 3.6 meV apart. The edge is a valley away from the k-points at which time reversal makes them meet, so it has no linear coefficient.", "Spins at the conduction edge: the band's two branches lie within 1 meV of each other. Near Γ they have no splitting that is linear in k, or one with a coefficient under 0.05 eV Å.", "The remaining notes are on the crystal's structure and ground state.", "An estimate puts this formula's other structure higher. It rests on a stored DFT result in the DFT code's r²SCAN+rVV10, shifted by a fit to the scale of the DFT code's r²SCAN. Only the shift depends on a structure that a learned potential relaxed."]}, "run_times": {"this_property": ["r²SCAN+SOC single point with band energies (7 atoms, 4×4×4 k-mesh, with a search for the band edges over many further k-points): 7 s on 16 vCPUs (AMD EPYC)."]}}